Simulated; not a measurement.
{"formula": "Na4Al3Si3O12I", "space_group": "P-43n", "property": "piezoelectric response", "method": {"name": "r²SCAN, from the Berry phases and stresses of strained cells, the Born charges and the vibrations at Γ, at 0 K", "program": "dft", "known_error": "In our tests of r²SCAN on three crystals like wurtzite, d₃₃ was 2 to 20% from the measured one, and a soft crystal's coefficients, or those whose electrons' and atoms' parts largely cancel, can be much further off."}, "notes": ["The coefficients are the independent ones of one domain, in Voigt's notation, with x along a and y in the plane of a and b. e is for a held strain, and d for a free crystal.", "The values leave out spin–orbit coupling.", "The remaining notes are on the crystal's structure and ground state.", "The gap in r²SCAN is typically 20 to 30% too narrow, by our tests.", "With spin–orbit coupling a gap in r²SCAN is usually too narrow, so it needn't be nearer the real one than the gap without."], "caution": "The crystal's structure or ground state is in some doubt; see the notes after the results.", "values": {"largest_longitudinal_e_C_per_m2": 0.33, "largest_longitudinal_d_pC_per_N": 4.6, "largest_shear_d_pC_per_N": 8.0, "size_of_hydrostatic_d_pC_per_N": 0.0, "largest_longitudinal_g_mV_m_per_N": 95.2, "largest_thickness_coupling_k2_percent": 2.1, "largest_shear_thickness_coupling_k2_percent": 4.7, "largest_clamped_film_e31f_C_per_m2": 0.29, "largest_harvesting_figure_GPa": 1.8, "e_C_per_m2": {"e14": 0.29}, "d_pC_per_N": {"d14": 8.0}, "elastic_constants_GPa": {"C11": 93.1, "C12": 44.6, "C44": 35.8}}, "structure": {"cell": {"a": 9.007}, "sites": [["Na", "8e", 0.199, 0.199, 0.199], ["Al", "6c", 0.25, 0.5, 0], ["Si", "6d", 0.25, 0, 0.5], ["O", "24i", 0.0519, 0.3584, 0.6514], ["I", "2a", 0, 0, 0]], "relaxed_in": "r²SCAN", "starting_structure": "a measured one from the Crystallography Open Database"}, "ground_state": {"method": "r²SCAN", "program": "dft", "energy_above_hull_meV_per_atom": 0, "magnetic_order": "none"}, "notes_on_the_results": {"notes": ["The longitudinal e is largest in size along [111], at +0.33 C/m². Of that, −0.11 comes from the electrons with the atoms held, and +0.44 from the atoms' shifts, to which the vibration at 99 cm⁻¹ (74% O and 14% Na, by kinetic energy) gives +0.24.", "A plate's most nearly longitudinal thickness vibration has a coupling k² of up to 2.1%, with the plate's normal along [111]. Along it, the static permittivity with the cell held is 5.2, and the stiffness against stretching is 108 GPa. A shear thickness vibration's k² is up to 4.7%, with the normal along [110].", "In a film that its substrate holds in the plane, the transverse coefficient e₃₁,f, which is the charge on its faces for a stretch in the plane, is up to 0.29 C/m² in size, with the film's normal along (x, y, z) = (0.50, 0.50, 0.70). The harvesting figure e₃₁,f²/ε is up to 1.8 GPa, with the normal along [001], where the film's relative permittivity is 5.2.", "In size, the largest longitudinal d is 4.6 pC/N, along [111]. The largest voltage coefficient g of a plate with electrodes on its faces, which is d over the free crystal's permittivity, both along its normal, is 95.2 mV m/N, along [111]. The largest shear coefficient of any cut is 8.0 pC/N in size, with the field along [001], and the shear in the plane normal to the field. The crystal isn't polar, so an equal pressure on all sides gives no polarisation.", "The remaining notes are on the crystal's structure and ground state.", "The ground state's band edges weren't searched for again with spin–orbit coupling, so its gap with that may be too wide."]}, "run_times": {"this_property": ["r²SCAN DFPT Γ-point phonons, permittivity and Born charges with their ground state (46 atoms, 3×3×3 k-mesh): 16 min on 16 vCPUs (Intel Xeon).", "r²SCAN single point with Berry-phase polarisation (46 atoms, 3×3×3 k-mesh): 1.8 min on 4 vCPUs (AMD EPYC).", "r²SCAN single point with Berry-phase polarisation, 2 runs (46 atoms, 3×3×3 k-mesh): 63 s to 2.4 min each on 16 vCPUs.", "Together these used 5.2 vCPU-hours."]}}